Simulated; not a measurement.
{"formula": "Li2TlCoO4", "space_group": "I-42m", "property": "electric field gradients and quadrupole couplings", "method": {"name": "r²SCAN+U (U = 2.3 eV on Co)", "program": "dft", "known_error": "In our tests on 74 crystals, none a known magnet or with a U, 83 quadrupole couplings lay typically 10% from the measured ones, but small ones can be far off, and in four salts with nearly degenerate d orbitals Fe's Mössbauer splittings were mostly 1.6 to 3 times too large."}, "notes": ["The gradients are for atoms at rest. Vzz is the tensor's principal value of largest size. A coupling is the size of eQVzz/h, for the isotope's tabulated quadrupole moment Q (Stone, IAEA, INDC(NDS)-0833, 2021).", "Spin–orbit coupling is left out, which can move the gradients at and beside Tl. In our tests it moved some heavy elements' by next to nothing, and Bi's in Bi₂Se₃ by over half.", "We haven't compared a gradient at Tl with measurement, so the known error doesn't cover it.", "The gradients are those of the magnetic state, whose order, uneven filling of the orbitals or slight distortion can give a site a gradient or an asymmetry that the structure's symmetry forbids. Where it makes a site's atoms differ, the largest is given. An NQR line leaves out the hyperfine field of that order, which would split it.", "The remaining notes are on the crystal's structure and ground state.", "In our tests on oxides, the gap in r²SCAN with a U missed measured ones by 0.5 eV on average, and was about as often too wide as too narrow.", "r²SCAN+U can choose the wrong magnetic order, or give one to a crystal that really has none."], "caution": "The crystal's structure or ground state is in some doubt; see the notes after the results.", "structure": {"cell": {"a": 4.87, "c": 7.929}, "sites": [["Li", "4d", 0, 0.5, 0.25], ["Tl", "2a", 0, 0, 0], ["Co", "2b", 0, 0, 0.5], ["O", "8i", 0.2239, 0.2239, 0.3686]], "relaxed_in": "r²SCAN+U (U = 2.3 eV on Co)", "starting_structure": "a calculated one from the Alexandria database"}, "values": {"sites": {"Li": {"Vzz_1e21_V_per_m2": 0.137, "asymmetry": 0.0, "isotope": "7Li", "quadrupole_coupling_size_MHz": 0.132, "highest_NQR_line_MHz": 0.066}, "Tl": {"Vzz_1e21_V_per_m2": 23.2, "asymmetry": 0.0}, "Co": {"Vzz_1e21_V_per_m2": -16.6, "asymmetry": 0.0, "Vzz_axis": "along c", "isotope": "59Co", "quadrupole_coupling_size_MHz": 169, "highest_NQR_line_MHz": 36.2}, "O": {"Vzz_1e21_V_per_m2": 7.25, "asymmetry": 0.62, "isotope": "17O", "quadrupole_coupling_size_MHz": 4.49, "highest_NQR_line_MHz": 1.27}}}, "ground_state": {"method": "r²SCAN+U", "program": "dft", "energy_above_hull_meV_per_atom": 103, "magnetic_order": "ferromagnetic", "kind_of_order_is_decided_in_this_method": false}, "notes_on_the_results": {"notes": ["By Löwdin's projections, Co's d orbitals hold 6.94 electrons, and dxy + dx²−y² − (dxz + dyz)/2 − dz² is −0.62, with z along the axis of Vzz. These counts move charge from anions to cations, so they compare only between sites with like neighbours, and to about 0.03 electron. A positive imbalance makes Vzz more positive, but uneven p orbitals, which aren't counted, often outweigh it.", "The remaining notes are on the crystal's structure and ground state.", "The magnetic order is undecided, since the lowest states are too close to rank with confidence.", "The gap depends on the order: in r²SCAN+U and on the same k-points, another state, with opposed spins and no net moment, has a gap that is 0.26 eV wider.", "The electrons with a U may settle in several states, and this is the lowest that a search found in this cell."]}, "run_times": {"this_property": ["r²SCAN+U single point with electric field gradients (8 atoms, 8×8×8 k-mesh, spin-polarised): 39 s on 4 vCPUs (Intel Xeon).", "r²SCAN+U single point (8 atoms, 8×8×8 k-mesh, spin-polarised): 48 s on 4 vCPUs (Intel Xeon).", "Together these used 5.8 vCPU-minutes."]}}